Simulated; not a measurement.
{"formula": "PtHg2", "space_group": "P4/mmm", "property": "plasma frequency and Fermi velocity", "method": {"name": "r²SCAN", "program": "The DFT code and BoltzTraP2 26.3.1", "known_error": "In our tests on 28 metals, its plasma frequencies missed the measured ones by 13% in the median and were mostly too high, most of all in the magnets Fe and FeSn, at 1.7 and 2.6 times the measured."}, "notes": ["BoltzTraP2 interpolated the bands from 288 irreducible k-points. The sums over the Fermi surface are at 300 K, without spin–orbit coupling. The plasma frequency is Drude's, unscreened. All electrons are taken to have one mean free path λ, which isn't calculated. Correlations that make electrons heavier are left out."], "values": {"plasma_frequency_eV": 6.48, "rms_fermi_velocity_1e5_m_per_s": 11.1, "resistivity_times_mean_free_path_1e-16_ohm_m2": 13.4, "lowest_plasma_frequency_eV": 5.58, "highest_plasma_frequency_eV": 6.88, "resistivity_times_mean_free_path_along_best_axis_1e-16_ohm_m2": 12.0, "resistivity_times_mean_free_path_along_worst_axis_1e-16_ohm_m2": 17.8}, "structure": {"cell": {"a": 4.766, "c": 2.951}, "sites": [["Pt", "1a", 0, 0, 0], ["Hg", "2e", 0, 0.5, 0.5]], "relaxed_in": "r²SCAN", "starting_structure": "a measured one from the Crystallography Open Database"}, "ground_state": {"method": "r²SCAN", "program": "dft", "energy_above_hull_meV_per_atom": 19, "magnetic_order": "none"}, "notes_on_the_results": {"notes": ["The plasma frequency is 6.88 eV in the ab plane and 5.58 along c, with a root mean square of 6.48. On their own k-mesh, these sums have 0.29 states per eV and atom at the Fermi level.", "The resistivity times λ is 12.0 × 10⁻¹⁶ Ω m² in the ab plane and 17.8 along c, with a harmonic mean of 13.4."]}, "run_times": {"this_property": ["r²SCAN single point with band energies, 3 runs (3 atoms, 648 k-points): from 12 s (bands at 120 k-points) to 16 s (bands at 320 k-points) on 4 vCPUs (AMD EPYC), summing to 42 s.", "BoltzTraP2, band interpolation and Boltzmann transport, 2 runs (3 atoms, 3 bands): 7 s (120 irreducible k-points) and 7 s (288 irreducible k-points) on 4 vCPUs (Intel Xeon).", "Together these used 3.7 vCPU-minutes."]}}